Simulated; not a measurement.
{"material": "amorphous Ti₃₈Hf₃₁Si₂₅Ta₆ oxide", "family": "amorphous high-κ oxides", "design": {"base": "Ti", "second": "Hf", "second_percent": 31, "third": "Ta", "third_percent": 6, "fourth": "Si", "fourth_percent": 25, "nitrogen": 0}, "nominal_atomic_percent": {"Hf": 10.23, "O": 67.0, "Si": 8.25, "Ta": 1.98, "Ti": 12.54}, "method": "One cell of this glass, which learned potentials quenched from the melt and DFT then relaxed. One cell's values scatter about the glass's. Springs kept the hot anions from pairing. So fast a quench leaves more disorder than a real glass has, and the composition may really crystallise or unmix. VASP then calculated the cells in r²SCAN+rVV10 at one k-point, without spin. A cell counts as relaxed if no force is over 0.15 eV/Å. A learned potential proposes how the ions follow a strain or a field, and directions in which it slides are pinned. That can leave one cell's modulus a fifth too high. The moduli are Voigt's averages, an upper bound. Neighbours are counted within 1.32 times the cation's usual distance to its three nearest anions, and their means are over the cations. The mean bond length averages each kind of bond's median. The formation energy is from the elements' crystals and molecules, whose runs had their own cutoff and k-meshes, with no correction. The electrons' responses are plain r²SCAN's. The spectrum is of independent electrons on a finer mesh, with the empty bands raised by HSE06's shift. Tauc's line is fitted where α is 30,000 to 200,000 per cm, and no gap is given where it ends well below the cells' lowest transitions. The index is at 633 nm, from ε∞ in a finite field, with that spectrum's dispersion.", "check_against_measurements": {"summary": "Against measurements on dense films and bulk glasses of oxides and oxynitrides, this method's mean error, and its root-mean-square error in a change, were: density 1% low and 5% (45 cases); Young's modulus 18% low and 21% (29 cases); index 1% high and 3% (34 cases); dielectric constant κ 3% low and 37% (76 cases); Tauc gap 13% low and 23% (31 cases, and 1 with no value). Over amorphous materials of all sorts, they were 1% high and 2% for 50 bond lengths, and 1% high and 13% for 53 coordination numbers. No formation energy or thermal conductivity was compared.", "properties": {"density": {"bar": "met", "least_change_taken_as_resolved": "12%"}, "Young's modulus": {"bar": "missed, with an error in a change of 21% (23% among films), against a bar of 11% and 64% for predicting no change", "least_change_taken_as_resolved": "26%"}, "refractive index": {"bar": "missed, with an error in a change of 4.1% among films, against a bar of 3.5% and 19% for predicting no change", "least_change_taken_as_resolved": "7%"}, "dielectric constant κ": {"bar": "missed, with an error in a change of 37% (45% among films), against a bar of 15% and 90% for predicting no change", "least_change_taken_as_resolved": "57%"}, "Tauc gap": {"bar": "missed, with an error in a change of 23%, against a bar of 9% and 39% for predicting no change", "least_change_taken_as_resolved": "26%"}, "mean bond length": {"bar": "missed, with an error in a change of 2.7% among films, against a bar of 2% and 22% for predicting no change", "least_change_taken_as_resolved": "4%"}, "mean coordination number": {"bar": "missed, with an error in a change of 13% (15% among films), against a bar of 10% and 69% for predicting no change", "least_change_taken_as_resolved": "17%"}}}, "atoms_in_the_cell": {"Hf": 10, "O": 65, "Si": 8, "Ta": 2, "Ti": 12}, "density_g_per_cm3": 5.155, "youngs_modulus_gpa": 98.172, "mean_coordination": 5.25, "mean_bond_length_angstrom": 1.929, "formation_energy_ev_per_atom": -3.277, "bulk_modulus_gpa": 83.573, "shear_modulus_gpa": 37.636, "failures": [], "structure_from_the_learned_potential": {"cubic_cell_side_angstrom": 10.89, "positions_angstrom": {"Hf": [[1.278, 4.616, 0.875], [1.558, 1.908, 9.594], [5.234, 9.104, 9.45], [9.323, 2.652, 4.296], [9.304, 5.735, 1.769], [8.317, 9.416, 0.508], [1.24, 1.729, 6.198], [4.541, 2.154, 8.529], [0.358, 8.031, 0.417], [6.128, 0.938, 4.798]], "O": [[0.298, 6.333, 5.011], [0.511, 6.14, 10.294], [9.76, 9.878, 7.226], [5.994, 1.546, 0.539], [9.974, 4.077, 0.796], [6.623, 8.724, 10.756], [10.11, 1.071, 5.523], [2.515, 5.891, 8.333], [1.881, 8.904, 1.319], [6.474, 5.285, 7.351], [7.435, 6.904, 5.288], [1.389, 10.607, 6.183], [8.853, 3.821, 8.606], [4.943, 7.062, 9.437], [0.949, 0.018, 8.921], [0.255, 2.548, 7.8], [3.608, 9.46, 7.875], [2.399, 5.073, 5.422], [0.691, 8.885, 4.117], [8.861, 1.256, 7.961], [5.572, 2.922, 4.577], [4.418, 9.163, 2.195], [5.46, 0.403, 9.096], [3.256, 9.296, 5.013], [0.321, 3.263, 5.124], [8.142, 3.506, 5.74], [2.789, 2.269, 5.014], [2.653, 1.824, 7.818], [6.245, 9.427, 7.626], [1.844, 4.28, 2.766], [10.115, 9.427, 10.289], [9.054, 7.363, 0.627], [1.404, 3.985, 9.609], [10.24, 1.731, 9.931], [4.278, 3.666, 6.948], [4.92, 3.999, 9.43], [0.156, 5.591, 7.623], [3.074, 5.472, 0.32], [5.411, 1.03, 2.863], [9.175, 9.63, 4.614], [1.481, 8.184, 6.598], [4.737, 3.567, 2.038], [3.132, 0.458, 1.605], [7.056, 10.1, 2.1], [1.448, 8.317, 9.471], [1.112, 2.467, 0.706], [5.115, 5.293, 4.508], [4.811, 7.58, 6.358], [9.841, 4.535, 3.457], [0.352, 6.29, 1.852], [3.468, 1.973, 10.312], [8.713, 0.802, 0.958], [4.956, 0.507, 6.406], [6.457, 7.851, 3.009], [7.9, 1.209, 3.84], [9.172, 7.388, 3.404], [7.481, 3.12, 2.409], [10.363, 1.922, 2.733], [3.744, 9.666, 10.588], [10.065, 9.284, 1.983], [8.033, 10.445, 9.472], [5.752, 9.821, 4.473], [7.619, 0.173, 6.135], [6.495, 2.269, 7.759], [7.446, 5.612, 2.838]], "Si": [[1.698, 9.265, 5.317], [10.058, 8.839, 3.519], [9.712, 2.482, 8.552], [9.18, 10.653, 5.873], [1.028, 5.424, 8.954], [7.597, 6.997, 3.71], [5.833, 9.33, 2.907], [3.247, 9.766, 1.226]], "Ta": [[3.962, 5.555, 9.596], [3.866, 3.772, 5.231]], "Ti": [[7.462, 3.777, 7.349], [5.872, 6.276, 5.948], [1.827, 9.389, 8.192], [0.691, 4.732, 4.059], [9.827, 10.631, 8.902], [7.204, 1.217, 1.939], [6.082, 4.07, 3.078], [4.688, 9.514, 6.249], [1.336, 6.3, 6.384], [10.165, 2.202, 1.038], [6.968, 0.264, 8.033], [4.408, 1.775, 1.311]]}}, "structure_relaxed_by_dft": {"cubic_cell_side_angstrom": 10.869, "positions_angstrom": {"Hf": [[1.291, 4.593, 0.87], [1.568, 1.884, 9.565], [5.228, 9.085, 9.445], [9.274, 2.679, 4.289], [9.287, 5.707, 1.742], [8.301, 9.386, 0.51], [1.22, 1.734, 6.167], [4.532, 2.123, 8.47], [0.361, 8.002, 0.419], [6.115, 0.957, 4.803]], "O": [[0.266, 6.343, 4.989], [0.493, 6.109, 10.276], [9.754, 9.876, 7.217], [6.005, 1.573, 0.535], [9.975, 4.036, 0.809], [6.575, 8.715, 10.788], [10.073, 1.096, 5.512], [2.501, 5.859, 8.307], [1.872, 8.88, 1.336], [6.437, 5.288, 7.377], [7.442, 6.857, 5.289], [1.381, 10.601, 6.141], [8.823, 3.819, 8.629], [4.933, 7.05, 9.394], [0.959, 0.001, 8.9], [0.241, 2.536, 7.781], [3.607, 9.438, 7.859], [2.388, 5.087, 5.416], [0.698, 8.857, 4.101], [8.828, 1.257, 7.967], [5.552, 2.926, 4.548], [4.412, 9.154, 2.198], [5.467, 0.395, 9.089], [3.262, 9.281, 4.999], [0.29, 3.296, 5.134], [8.105, 3.527, 5.744], [2.764, 2.27, 4.97], [2.635, 1.819, 7.779], [6.24, 9.398, 7.614], [1.833, 4.274, 2.769], [10.109, 9.417, 10.281], [9.027, 7.347, 0.611], [1.379, 3.955, 9.584], [10.228, 1.699, 9.91], [4.255, 3.657, 6.9], [4.918, 3.96, 9.384], [0.132, 5.579, 7.602], [3.07, 5.445, 0.294], [5.405, 1.013, 2.854], [9.162, 9.614, 4.604], [1.486, 8.17, 6.575], [4.721, 3.561, 2.038], [3.119, 0.464, 1.604], [7.065, 10.088, 2.113], [1.452, 8.28, 9.468], [1.142, 2.442, 0.71], [5.121, 5.297, 4.493], [4.807, 7.57, 6.335], [9.804, 4.54, 3.446], [0.349, 6.276, 1.837], [3.482, 1.949, 10.273], [8.713, 0.797, 0.972], [4.948, 0.519, 6.424], [6.451, 7.847, 3.037], [7.881, 1.209, 3.843], [9.167, 7.367, 3.389], [7.49, 3.124, 2.443], [10.366, 1.938, 2.763], [3.721, 9.654, 10.565], [10.046, 9.265, 1.971], [8.02, 10.391, 9.458], [5.753, 9.822, 4.48], [7.603, 0.178, 6.128], [6.485, 2.261, 7.715], [7.434, 5.61, 2.817]], "Si": [[1.701, 9.254, 5.298], [10.042, 8.819, 3.51], [9.687, 2.483, 8.55], [9.168, 10.64, 5.862], [1.011, 5.398, 8.931], [7.596, 6.981, 3.708], [5.828, 9.326, 2.909], [3.234, 9.747, 1.231]], "Ta": [[3.967, 5.526, 9.549], [3.837, 3.779, 5.178]], "Ti": [[7.434, 3.788, 7.366], [5.869, 6.254, 5.949], [1.831, 9.352, 8.184], [0.671, 4.739, 4.055], [9.818, 10.618, 8.906], [7.196, 1.221, 1.948], [6.071, 4.08, 3.069], [4.69, 9.49, 6.236], [1.304, 6.293, 6.366], [10.183, 2.164, 1.06], [6.962, 0.256, 8.015], [4.401, 1.773, 1.287]]}}, "run_times": ["melt and quench on the learned potential PET-MAD-S 1.6 (with VASP's single points, to correct its pressure), 6 runs (97 to 100 atoms): 7,419 to 13,125 s each on 4 vCPUs (AMD EPYC).", "r²SCAN+rVV10 relaxation in VASP, 6 runs (97 to 100 atoms): 286 to 5,354 s each on 16 vCPUs (AMD EPYC, Intel Xeon).", "r²SCAN response to a field in VASP, 3 runs (97 atoms): 860 to 1,755 s each on 16 vCPUs (AMD EPYC, Intel Xeon).", "r²SCAN+rVV10 force constants in VASP, 3 runs (97 atoms): 619 to 777 s each on 16 vCPUs (AMD EPYC, Intel Xeon).", "r²SCAN+rVV10 elastic constants in VASP, 5 runs (97 to 100 atoms): 1,011 to 2,375 s each on 16 vCPUs (AMD EPYC, Intel Xeon).", "HSE06 levels in VASP, 3 runs (97 atoms): 132 to 289 s each on 16 vCPUs (AMD EPYC, Intel Xeon).", "r²SCAN optical spectrum in VASP, 3 runs (97 atoms): 558 to 768 s each on 16 vCPUs (AMD EPYC, Intel Xeon)."]}